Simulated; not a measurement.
{"material": "W(110) on HfO₂(110) (polar orthorhombic hafnia structure)", "family": "metal films on oxides and halides", "design": {"metal": "W(110)", "substrate": "o-HfO2(110)"}, "interface": "W(110) on HfO₂(110) (polar orthorhombic hafnia structure)", "metal_structure": "bcc", "model": "A clean film on a clean face, at 0 K. It is strained to a common cell with at least six of its atoms to a layer, and never to a smaller one or a multiple of that, even where the two lattices match, so it usually meets the face at many different sites. The work of adhesion is the work to part them, or twice the metal's surface energy if that is less. The contact angle follows from it by the Young–Dupré equation.", "method": "r²SCAN+rVV10 with PAW at 450 eV, in the DFT code. The learned potential PET-MAD searched for the face's reconstruction and the film's placing, and DFT relaxed the lowest that it found, with the ceramic's lower half held and the film's outer layers rigid. There is no dipole correction. Each material's crystal and surface energy, and an insulator's band edges, were calculated once beforehand, and aren't among this design's timed runs.", "check_against_measurements": {"summary": "The work of adhesion was compared with published wetting, mostly read at second hand (Harding 1970, Ogino 1973, Li 1992, Gladkikh 2015, and others). Nearly all is of liquid drops, whose works were divided by 0.78, the median ratio of the liquids' measured tensions to the calculated surface energies. On 46 pairs, changes were 0.73 J/m² off, against 0.84 for predicting none, but changes of substrate alone were no better than predicting none, and Fe, Co and Ni on silica came out about 1 J/m² too low. So the least change is supported only for a change of metal. A single contact angle, fitted to all pairs, does better, at 0.60. Pairs that reacted in the laboratory were left out, though some are allowed here, such as Ti on MgO. The angle was not scored, and the height and the barrier are unchecked. Three pairs that were found later, on Y₂O₃ and BaTiO₃, were missed by 0.4 to 0.6 J/m², and leave those figures nearly as they are. Only 16 of the listed crystals were compared, so the rest are unchecked, as are films of Sb, Bi and compounds.", "properties": {"work of adhesion": {"bar": "missed, with an error in a change of 0.73 J/m² where at most 0.45 was allowed, and 73% of signs right where 80% were needed", "least_change_taken_as_resolved": "0.8 J/m²"}}, "failed": {"a work of adhesion's change between two substrates": "an error in a change of 0.68 J/m², against a bar of 0.45 and 0.60 for predicting no change"}}, "known_limit": "The work to part is the strained film's, while the metal's surface energy is the unstrained one. The contact angle, the cap on the work of adhesion and any interface energy therefore mix the two, and may be biased where the strain changes the film's area by over 5%, as it does in this cell. The size of that bias wasn't calculated.", "work_of_adhesion_J_per_m2": 2.0, "work_to_part_J_per_m2": 2.0, "work_to_part_before_sides_relax_J_per_m2": 3.04, "work_to_part_by_PET_MAD_J_per_m2": 1.54, "contact_angle_degrees": 119, "metal_surface_energy_J_per_m2": 3.91, "ceramic_surface_energy_mean_of_both_faces_J_per_m2": 2.02, "first_layer_above_highest_ceramic_atom_angstrom": 2.05, "first_layer_to_nearest_ceramic_atom": {"W–O": {"least_angstrom": 1.97, "mean_angstrom": 2.59}, "W–Hf": {"least_angstrom": 2.84, "mean_angstrom": 3.1}}, "in_the_top_angstrom_of_a_cell_of_the_bare_face": "4 O and 2 Hf", "area_angstrom2": 73.1, "film_principal_strains": [-0.0223, -0.0377], "angle_as_laid_between_film_shortest_in_plane_bond_and_face_shortest_repeat_degrees": 29.9, "k_mesh": [5, 2, 1], "electron_barrier_with_HSE06_edges_eV": 2.3, "ceramic_HSE06_gap_on_its_mesh_eV": 6.14, "barrier_range_over_the_middle_atoms_eV": 0.59, "barrier_definition": "The bulk's HSE06 conduction edge, lined up on the electrostatic potential at the slab's middle atoms, less the slab's r²SCAN+rVV10 Fermi level. The range is the span of those atoms' line-ups. That span is between single sites of a thin, relaxed slab, and isn't the mean's error. In 173 test designs the innermost atoms alone moved the mean by at most about 0.25 eV.", "bulk_HSE06_and_r2SCAN_edges_seconds_on_16_CPUs": 103, "crystals": ["HfO₂ is indexed in Pca21, with a = 5.230 Å, b = 5.018 Å, c = 5.045 Å, as DFT relaxed it. It started from the Materials Project's entry mp-685097, which PET-MAD relaxed first."], "structure_relaxed_by_PET_MAD": {"cell_angstrom": [[0.0, 5.045, 0.0], [-14.496, 0.0, 0.0], [0.0, 0.0, 29.425]], "elements": ["O", "O", "O", "O", "O", "O", "Hf", "Hf", "Hf", "Hf", "O", "O", "O", "O", "Hf", "Hf", "Hf", "Hf", "O", "O", "O", "O", "O", "O", "O", "O", "O", "O", "O", "O", "Hf", "Hf", "Hf", "Hf", "O", "O", "O", "O", "Hf", "Hf", "Hf", "Hf", "O", "O", "O", "O", "O", "O", "O", "O", "O", "O", "O", "O", "Hf", "Hf", "Hf", "Hf", "O", "O", "O", "O", "Hf", "Hf", "Hf", "Hf", "O", "O", "O", "O", "O", "O", "W", "W", "W", "W", "W", "W", "W", "W", "W", "W", "W", "W", "W", "W", "W", "W", "W", "W", "W", "W", "W", "W", "W", "W", "W", "W", "W", "W", "W", "W", "W", "W", "W", "W", "W", "W", "W", "W", "W", "W", "W", "W", "W", "W"], "positions_angstrom": [[-2.454, 1.201, 5.5], [-9.702, 1.201, 5.5], [-6.848, 3.395, 5.515], [-14.096, 3.395, 5.515], [-2.361, 3.814, 5.672], [-9.609, 3.814, 5.672], [-4.039, 0.007, 5.947], [-11.287, 0.007, 5.947], [-0.706, 4.972, 5.973], [-7.954, 4.972, 5.973], [-5.944, 0.827, 6.04], [-13.192, 0.827, 6.04], [-4.441, 3.233, 6.796], [-11.689, 3.233, 6.796], [-2.484, 2.509, 7.228], [-9.733, 2.509, 7.228], [-6.286, 2.542, 7.247], [-13.534, 2.542, 7.247], [-0.796, 1.267, 7.596], [-8.044, 1.267, 7.596], [-3.631, 0.718, 7.706], [-10.879, 0.718, 7.706], [-0.757, 3.81, 7.702], [-8.005, 3.81, 7.702], [-5.897, 1.255, 9.059], [-13.146, 1.255, 9.059], [-3.083, 3.217, 9.101], [-10.331, 3.217, 9.101], [-5.81, 3.787, 9.154], [-13.059, 3.787, 9.154], [-0.362, 0.016, 9.394], [-7.61, 0.016, 9.394], [-4.152, 5.023, 9.566], [-11.4, 5.023, 9.566], [-2.184, 0.693, 9.977], [-9.432, 0.693, 9.977], [-0.682, 3.227, 10.458], [-7.922, 3.238, 10.431], [-5.986, 2.518, 10.843], [-13.239, 2.508, 10.834], [-2.487, 2.479, 11.01], [-9.723, 2.545, 10.977], [-4.332, 1.23, 11.243], [-11.558, 1.28, 11.254], [-7.066, 0.75, 11.302], [-14.302, 0.695, 11.322], [-4.208, 3.74, 11.301], [-11.436, 3.801, 11.344], [-2.173, 1.16, 12.733], [-9.366, 1.372, 12.735], [-6.577, 3.321, 12.736], [-13.708, 3.169, 12.723], [-2.007, 3.684, 12.848], [-9.275, 3.909, 12.803], [-3.866, -0.09, 12.971], [-11.04, 0.078, 12.981], [-0.352, 4.891, 13.12], [-7.593, 5.137, 13.155], [-5.659, 0.703, 13.632], [-12.918, 0.61, 13.65], [-4.124, 3.068, 13.958], [-11.369, 3.467, 14.237], [-2.229, 2.336, 14.544], [-9.414, 2.663, 14.5], [-5.982, 2.543, 14.547], [-13.035, 2.401, 14.543], [-0.818, 0.817, 14.918], [-7.769, 1.438, 14.844], [-3.397, 0.443, 14.921], [-10.529, 0.99, 14.92], [-0.288, 3.362, 14.967], [-7.678, 3.97, 15.1], [-8.986, 4.009, 17.112], [-7.704, 1.677, 17.055], [-6.346, 4.462, 17.056], [-11.647, 3.608, 17.15], [-10.417, 1.227, 16.932], [-14.314, 3.253, 17.067], [-13.005, 0.892, 17.251], [-16.958, 2.807, 17.363], [-15.56, 5.601, 16.944], [-19.538, 2.283, 17.275], [-18.216, 5.085, 16.769], [-8.367, 5.449, 19.341], [-7.048, 3.158, 19.384], [-5.727, 0.852, 19.392], [-10.981, 4.981, 19.383], [-9.66, 2.686, 19.365], [-13.639, 4.56, 19.412], [-12.301, 2.257, 19.394], [-16.263, 4.138, 19.427], [-14.949, 1.813, 19.411], [-18.92, 3.648, 19.452], [-17.579, 1.328, 19.422], [-9.018, 4.088, 21.69], [-7.7, 1.795, 21.69], [-6.382, 4.547, 21.69], [-11.654, 3.63, 21.69], [-10.336, 1.336, 21.69], [-14.289, 3.171, 21.69], [-12.971, 0.878, 21.69], [-16.925, 2.712, 21.69], [-15.607, 5.464, 21.69], [-19.561, 2.254, 21.69], [-18.243, 5.006, 21.69], [-8.359, 5.464, 23.925], [-7.041, 3.171, 23.925], [-5.723, 0.878, 23.925], [-10.994, 5.006, 23.925], [-9.677, 2.712, 23.925], [-13.63, 4.547, 23.925], [-12.312, 2.254, 23.925], [-16.266, 4.088, 23.925], [-14.948, 1.795, 23.925], [-18.902, 3.63, 23.925], [-17.584, 1.337, 23.925]]}, "structure_relaxed_by_DFT": {"cell_angstrom": [[0.0, 5.045, 0.0], [-14.496, 0.0, 0.0], [0.0, 0.0, 29.425]], "elements": ["O", "O", "O", "O", "O", "O", "Hf", "Hf", "Hf", "Hf", "O", "O", "O", "O", "Hf", "Hf", "Hf", "Hf", "O", "O", "O", "O", "O", "O", "O", "O", "O", "O", "O", "O", "Hf", "Hf", "Hf", "Hf", "O", "O", "O", "O", "Hf", "Hf", "Hf", "Hf", "O", "O", "O", "O", "O", "O", "O", "O", "O", "O", "O", "O", "Hf", "Hf", "Hf", "Hf", "O", "O", "O", "O", "Hf", "Hf", "Hf", "Hf", "O", "O", "O", "O", "O", "O", "W", "W", "W", "W", "W", "W", "W", "W", "W", "W", "W", "W", "W", "W", "W", "W", "W", "W", "W", "W", "W", "W", "W", "W", "W", "W", "W", "W", "W", "W", "W", "W", "W", "W", "W", "W", "W", "W", "W", "W", "W", "W", "W", "W"], "positions_angstrom": [[-2.454, 1.201, 5.5], [-9.702, 1.201, 5.5], [-6.848, 3.395, 5.515], [-14.096, 3.395, 5.515], [-2.361, 3.814, 5.672], [-9.609, 3.814, 5.672], [-4.039, 0.007, 5.947], [-11.287, 0.007, 5.947], [-0.706, 4.972, 5.973], [-7.954, 4.972, 5.973], [-5.944, 0.827, 6.04], [-13.192, 0.827, 6.04], [-4.441, 3.233, 6.796], [-11.689, 3.233, 6.796], [-2.484, 2.509, 7.228], [-9.733, 2.509, 7.228], [-6.286, 2.542, 7.247], [-13.534, 2.542, 7.247], [-0.796, 1.267, 7.596], [-8.044, 1.267, 7.596], [-3.631, 0.718, 7.706], [-10.879, 0.718, 7.706], [-0.757, 3.81, 7.702], [-8.005, 3.81, 7.702], [-5.897, 1.255, 9.059], [-13.146, 1.255, 9.059], [-3.083, 3.217, 9.101], [-10.331, 3.217, 9.101], [-5.81, 3.787, 9.154], [-13.059, 3.787, 9.154], [-0.362, 0.016, 9.394], [-7.61, 0.016, 9.394], [-4.152, 5.023, 9.566], [-11.4, 5.023, 9.566], [-2.184, 0.693, 9.977], [-9.432, 0.693, 9.977], [-0.686, 3.204, 10.412], [-7.926, 3.222, 10.398], [-5.988, 2.519, 10.851], [-13.241, 2.506, 10.836], [-2.49, 2.486, 11.021], [-9.729, 2.555, 10.988], [-4.334, 1.24, 11.228], [-11.558, 1.28, 11.243], [-7.052, 0.732, 11.284], [-14.281, 0.671, 11.299], [-4.214, 3.75, 11.29], [-11.445, 3.801, 11.332], [-2.162, 1.162, 12.7], [-9.362, 1.372, 12.706], [-6.586, 3.309, 12.71], [-13.728, 3.151, 12.691], [-2.006, 3.688, 12.806], [-9.278, 3.904, 12.77], [-3.858, -0.089, 12.988], [-11.045, 0.073, 12.998], [-0.358, 4.881, 13.123], [-7.609, 5.14, 13.158], [-5.656, 0.68, 13.623], [-12.911, 0.591, 13.648], [-4.123, 3.051, 13.915], [-11.385, 3.412, 14.185], [-2.216, 2.342, 14.518], [-9.41, 2.656, 14.474], [-5.987, 2.542, 14.515], [-13.088, 2.386, 14.525], [-0.778, 0.858, 14.855], [-7.758, 1.444, 14.786], [-3.356, 0.445, 14.906], [-10.482, 0.956, 14.895], [-0.31, 3.41, 14.901], [-7.722, 3.96, 15.025], [-8.957, 4.033, 17.1], [-7.66, 1.696, 17.076], [-6.314, 4.482, 17.068], [-11.611, 3.611, 17.097], [-10.37, 1.232, 16.947], [-14.286, 3.24, 17.053], [-12.968, 0.882, 17.217], [-16.92, 2.802, 17.308], [-15.531, 5.598, 16.931], [-19.496, 2.302, 17.209], [-18.181, 5.071, 16.8], [-8.337, 5.458, 19.323], [-7.017, 3.164, 19.337], [-5.688, 0.853, 19.347], [-10.953, 4.979, 19.337], [-9.643, 2.682, 19.328], [-13.615, 4.55, 19.359], [-12.273, 2.254, 19.343], [-16.236, 4.138, 19.378], [-14.924, 1.816, 19.364], [-18.885, 3.64, 19.385], [-17.55, 1.321, 19.361], [-8.991, 4.085, 21.642], [-7.673, 1.792, 21.642], [-6.355, 4.544, 21.642], [-11.626, 3.626, 21.642], [-10.309, 1.333, 21.642], [-14.262, 3.168, 21.642], [-12.944, 0.875, 21.642], [-16.898, 2.709, 21.642], [-15.58, 5.461, 21.642], [-19.534, 2.25, 21.642], [-18.216, 5.002, 21.642], [-8.332, 5.461, 23.878], [-7.014, 3.168, 23.878], [-5.696, 0.875, 23.878], [-10.968, 5.002, 23.878], [-9.65, 2.709, 23.878], [-13.603, 4.544, 23.878], [-12.285, 2.25, 23.878], [-16.239, 4.085, 23.878], [-14.921, 1.792, 23.878], [-18.875, 3.626, 23.878], [-17.557, 1.333, 23.878]]}, "run_times": ["search of a film's placings with PET-MAD (116 atoms): 114 s on 16 vCPUs (AMD EPYC).", "r²SCAN+rVV10 relaxation of a slab, 5 runs (44 to 116 atoms): 35 to 576 s each on 16 vCPUs (AMD EPYC).", "r²SCAN+rVV10 levels of a slab (116 atoms): 95 s on 16 vCPUs (AMD EPYC)."]}